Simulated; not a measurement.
{"formula": "Sr3TeS2", "space_group": "P-3m1", "property": "lattice thermal conductivity", "of": {"temperature_K": 600}, "method": {"name": "the phonons' Boltzmann equation with three-phonon, four-phonon and isotope scattering, and wave-like tunnelling between branches, on forces from r²SCAN+rVV10", "program": "The DFT code, phono3py 4.13 and FourPhonon 1.3, with our own scripts for the force constants", "known_error": "In our test of r²SCAN near 300 K on 44 crystals that are bonded in three dimensions, it lay typically 13% above single crystals' measured values and 50% above polycrystals', and one in ten was off by a factor of 2."}, "notes": ["Te and S are ordered here on sites with like surroundings, over which a real sample may mix them at random. The conductivity is the ordered model's. Scattering by disorder is left out, so the disordered alloy's may be several times lower, above all where it mixes unlike masses.", "The conductivity is a mean over directions, for the perfect lattice as it is at 0 K, whether or not that survives to this temperature.", "The force constants were fitted to the forces in 124 randomly displaced supercells, with Born charges found by perturbation theory with r²SCAN.", "The strongest bonds set the cubic forces' share, which says little of a loosely held atom.", "The carriers' medians are weighted by the heat that each mode carries, and that of the free path needn't be the product of the other two. These medians follow whichever modes still carry the heat, so more scattering can raise them.", "Branches are counted from the lowest at each wavevector.", "The phonons' mesh has 2,023 wavevectors, and a listed mode's share of the heat is that of all its equivalent wavevectors together. The modes nearest Γ also stand for the longer waves that the mesh misses, so their shares, and those of the lowest frequencies, depend on the mesh.", "Tunnelling between branches is in the conductivity, and is left out of the shares of the heat and of the medians.", "An element's sites are numbered in the order in which the structure lists them.", "Wavevectors q are in the reciprocal axes of the conventional cell.", "The values leave out spin–orbit coupling.", "The remaining notes are on the crystal's structure and ground state.", "The gap in r²SCAN+rVV10 is typically 20 to 30% too narrow, by our tests.", "With spin–orbit coupling a gap in r²SCAN+rVV10 is usually too narrow, so it needn't be nearer the real one than the gap without."], "structure": {"cell": {"a": 4.396, "c": 10.84}, "sites": [["Sr", "1a", 0, 0, 0], ["Sr", "2d", "1/3", "2/3", 0.3116], ["Te", "1b", 0, 0, 0.5], ["S", "2d", "1/3", "2/3", 0.8441]], "relaxed_in": "r²SCAN+rVV10", "starting_structure": "a calculated one from the Open Quantum Materials Database"}, "values": {"conductivity_W_per_m_K": 2.2, "conductivity_by_axis_W_per_m_K": {"a": 2.2, "b": 2.2, "c": 2.3}, "isotopically_pure_conductivity_W_per_m_K": 2.2, "conductivity_in_100_nm_grains_W_per_m_K": 1.7, "conductivity_by_axis_within_one_100_nm_grain_W_per_m_K": {"a": 1.8, "b": 1.8, "c": 1.7}, "frequency_below_which_heat_is_carried_in_100_nm_grains_cm-1": {"50%": 66, "90%": 124}, "percent_of_heat_by_the_lowest_three_branches_in_100_nm_grains": 58, "lattice_thermal_diffusivity_mm2_per_s": 1.6, "isochoric_heat_capacity_MJ_per_m3_K": 1.36, "heat_carriers": {"median_free_path_nm": 13, "median_speed_km_per_s": 2.1, "median_lifetime_ps": 5.7, "percent_of_heat_capacity_that_carries_half_the_heat": 2.3}, "frequency_below_which_heat_is_carried_cm-1": {"50%": 54, "90%": 116}, "percent_of_heat_by_frequency_cm-1": {"0 to 20": 14, "20 to 40": 24, "40 to 60": 18, "60 to 80": 17, "80 to 100": 11, "100 to 120": 9, "120 to 140": 3, "over 140": 5}, "percent_of_heat_by_branch": {"1": 28, "2": 19, "3": 20, "4": 6, "5": 7, "6": 4, "7 to 18": 15}, "modes_that_carry_the_most_heat": [{"branch": 1, "at": "q = (1/17, 0, 1/7)", "equivalent_wavevectors": 6, "frequency_cm-1": 16, "speed_km_per_s": 2.3, "lifetime_ps": 130, "percent_of_heat": 3.5}, {"branch": 2, "at": "q = (1/17, 0, 1/7)", "equivalent_wavevectors": 6, "frequency_cm-1": 16, "speed_km_per_s": 2.3, "lifetime_ps": 120, "percent_of_heat": 3.3}, {"branch": 3, "at": "q = (0, 0, 1/7)", "equivalent_wavevectors": 2, "frequency_cm-1": 19, "speed_km_per_s": 4.3, "lifetime_ps": 86, "percent_of_heat": 2.9}, {"branch": 3, "at": "q = (1/17, 0, 0)", "equivalent_wavevectors": 6, "frequency_cm-1": 23, "speed_km_per_s": 4.6, "lifetime_ps": 15, "percent_of_heat": 2.0}, {"branch": 1, "at": "q = (1/17, 1/17, 0)", "equivalent_wavevectors": 6, "frequency_cm-1": 21, "speed_km_per_s": 2.3, "lifetime_ps": 82, "percent_of_heat": 1.9}, {"branch": 3, "at": "q = (0, 1/17, 1/7)", "equivalent_wavevectors": 6, "frequency_cm-1": 30, "speed_km_per_s": 4.4, "lifetime_ps": 15, "percent_of_heat": 1.5}, {"branch": 1, "at": "q = (0, 1/17, 2/7)", "equivalent_wavevectors": 6, "frequency_cm-1": 24, "speed_km_per_s": 2.4, "lifetime_ps": 62, "percent_of_heat": 1.4}, {"branch": 1, "at": "q = (1/17, 0, 0)", "equivalent_wavevectors": 6, "frequency_cm-1": 14, "speed_km_per_s": 2.8, "lifetime_ps": 24, "percent_of_heat": 1.1}], "heat_capacity_weighted_anharmonic_linewidth_percent_of_frequency": 3.1, "that_linewidth_without_four_phonon_scattering_percent": 2.0, "cubic_forces_at_classical_thermal_displacements_percent_of_harmonic": 27, "four_phonon_percent_of_heat_carrying_phonons_scattering": 14, "tunnelling_percent_of_conductivity": 6}, "ground_state": {"method": "r²SCAN+rVV10", "program": "dft", "energy_above_hull_meV_per_atom": 37, "magnetic_order": "none"}, "notes_on_the_results": {"notes": ["The conductivity would be 19% higher without four-phonon scattering, and 2% lower in the relaxation-time approximation.", "Our own correction for the longest sound waves, which phono3py's mesh samples poorly, gives 7% of the conductivity.", "The grains' walls are taken to scatter every phonon. The conductivity in grains includes 0.13 W/(m K) of tunnelling, which was calculated again with the walls' scattering added to the modes' widths. The values by axis within one grain include tunnelling.", "Tunnelling isn't calculated again for the mean values without four-phonon scattering and with one isotope of each element, but is held at 0.13 W/(m K).", "By the fitted force constants, the lowest optical mode at Γ is 79 cm⁻¹, moving the atoms mostly perpendicular to c, with 62% of its kinetic energy on Sr (57% on Sr1) and 31% on Te; and the lowest mode of the waves that double the cell, at A, is 42 cm⁻¹, moving the atoms mostly perpendicular to c, with 49% of its kinetic energy on Te and 47% on Sr (47% on Sr2). A mode can be low because its atoms are heavy, so these shares needn't show which atom is held most loosely.", "A separate calculation of its harmonic spectrum, by frozen waves, found no imaginary mode at its own wavevectors."]}, "run_times": {"this_property": ["Drawing of randomly displaced supercells: 1 s on 4 vCPUs (Intel Xeon).", "r²SCAN+rVV10 single point, 94 runs: from 6 s (30 atoms, 8 k-points) to 23 s (30 atoms, 36 k-points) on 16 vCPUs (AMD EPYC), summing to 14 min.", "r²SCAN+rVV10 single point, 34 runs: from 11 s (18 atoms, 16 k-points) to 19 s (18 atoms, 18 k-points) on 4 vCPUs, summing to 9.3 min.", "r²SCAN DFPT permittivity and Born charges with their ground state (6 atoms, 72 k-points, further k-points of its own for the field's response): 49 s on 4 vCPUs (Intel Xeon).", "phono3py and FourPhonon, phonon Boltzmann transport with three-phonon scattering and randomly sampled four-phonon processes, after a fit of force constants to given forces (6 atoms, 2,023 three-phonon q-points): 2.4 min on 16 vCPUs (AMD EPYC).", "Together these used 4.9 vCPU-hours."]}}